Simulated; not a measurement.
{"formula": "TbEr(PO4)2", "space_group": "I-4m2", "property": "refractive index and optical absorption", "method": {"name": "r²SCAN by independent particles, moved to HSE06's gap, without excitons, local fields, phonons or spin–orbit coupling", "program": "our DFT code", "known_error": "We have no test with 4f electrons held in the core, and in our tests on 54 other crystals with direct gaps over 1.2 eV, it missed the refractive index measured below the gap by 3% on average."}, "notes": ["The 4f electrons of Tb and Er are held in the core, so every transition from or to them is missing, and the real crystal can absorb light below these onsets.", "The onsets share the error of HSE06's gap. In our tests on 19 crystals other than halides to which it gave over 6 eV, HSE06 missed the measured gap, mostly an edge of absorption, by 0.65 eV on average, and was usually too narrow.", "The remaining notes are on the crystal's structure and ground state.", "Tb and Er are calculated as trivalent, with their 4f electrons held in the core, so those moments and levels are left out. Their PAW files are pslibrary's, regenerated with an added f projector that was set by agreement with VASP.", "Tb's filled 4f level can really lie above the anions' bands, and narrow the gap greatly.", "The gap in r²SCAN is usually too narrow, unless a real 4f level lies inside it."], "values": {"refractive_index_at_long_wavelengths": 1.73, "electronic_permittivity": 3.01, "refractive_index_at_589_nm": 1.75, "refractive_index_at_589_nm_by_polarisation": {"across c": 1.72, "along c": 1.8}, "birefringence_at_long_wavelengths": 0.072, "birefringence_at_589_nm": 0.074, "abbe_number": 74, "onset_of_direct_absorption_at_1_per_μm_eV": 8.17, "onset_above_band_gap_eV": 0.15, "onset_of_direct_absorption_at_10_per_μm_eV": 8.35, "direct_absorption_at_589_nm_per_μm": 0, "efficiency_of_an_ideal_solar_cell_0.5_μm_thick_by_direct_absorption_percent": 0.0}, "structure": {"cell": {"a": 6.881, "c": 6.007}, "sites": [["Tb", "2a", 0, 0, 0], ["Er", "2c", 0, 0.5, 0.25], ["P", "2b", 0, 0, 0.5], ["P", "2d", 0, 0.5, 0.75], ["O", "8i", 0.1762, 0, 0.6587], ["O", "8i", 0.326, 0, 0.0889]], "relaxed_in": "r²SCAN", "starting_structure": "a guess, made by putting other elements into another crystal's structure, and relaxing or resizing it with learned potentials"}, "ground_state": {"method": "r²SCAN", "program": "our DFT code", "energy_above_hull_meV_per_atom": 2, "magnetic_order_without_4f_moments": "none"}, "notes_on_the_results": {"notes": ["Every transition is moved up by 1.14 eV, which makes the least direct gap 8.02 eV, as in HSE06. That is also its band gap.", "The transition across r²SCAN's least direct gap, at Γ, is forbidden or nearly so: its Kane energy 2|p|²/m is under 0.01 eV. The first transition at that point whose mean Kane energy is 1 eV or more lies 0.72 eV higher.", "Some polarisation reaches 1 per μm at 8.16 eV, and at 8.31 eV all of them do, a spread of 0.15 eV. By axis, it is first reached at 8.16 eV across c and 8.31 eV along c.", "Up to 15 eV, the mean ε₂, smoothed by 0.1 eV, has peaks of 2.0 at 8.6 eV, 4.6 at 10.2 eV, 4.3 at 11.2 eV and 4.1 at 12.4 eV."]}, "run_times": {"this_property": ["Our DFT code, HSE06 single point with band energies (12 atoms, 32 k-points, bands at 2 k-points): 25 s on 16 vCPUs (Intel Xeon).", "Our DFT code, r²SCAN single point with independent-particle optics (12 atoms, 5×5×5 k-mesh, 88 bands, k·p interpolation between the k-points): 21 s on 4 vCPUs (AMD EPYC).", "Our DFT code, r²SCAN single point with independent-particle optics (12 atoms, 5×5×5 k-mesh, 1 k-point for the optics, 36 empty bands): 11 s on 4 vCPUs (Intel Xeon).", "Together these used 8.8 vCPU-minutes."]}}